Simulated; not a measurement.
{"material": "amorphous Al₆₂Y₃₈ oxynitride with 25% N", "family": "amorphous high-κ oxides", "design": {"base": "Al", "second": "Y", "second_percent": 38, "third": null, "third_percent": 0, "fourth": null, "fourth_percent": 0, "nitrogen": 25}, "nominal_atomic_percent": {"Al": 26.57, "N": 14.29, "O": 42.86, "Y": 16.29}, "method": "One cell of this glass, which learned potentials quenched from the melt and DFT then relaxed. One cell's values scatter about the glass's. Springs kept the hot anions from pairing. So fast a quench leaves more disorder than a real glass has, and the composition may really crystallise or unmix. VASP then calculated the cells in r²SCAN+rVV10 at one k-point, without spin. A cell counts as relaxed if no force is over 0.15 eV/Å. A learned potential proposes how the ions follow a strain or a field, and directions in which it slides are pinned. That can leave one cell's modulus a fifth too high. The moduli are Voigt's averages, an upper bound. Neighbours are counted within 1.32 times the cation's usual distance to its three nearest anions, and their means are over the cations. The mean bond length averages each kind of bond's median. The formation energy is from the elements' crystals and molecules, whose runs had their own cutoff and k-meshes, with no correction. The electrons' responses are plain r²SCAN's. The spectrum is of independent electrons on a finer mesh, with the empty bands raised by HSE06's shift. Tauc's line is fitted where α is 30,000 to 200,000 per cm, and no gap is given where it ends well below the cells' lowest transitions. The index is at 633 nm, from ε∞ in a finite field, with that spectrum's dispersion.", "check_against_measurements": {"summary": "Against measurements on dense films and bulk glasses of oxides and oxynitrides, this method's mean error, and its root-mean-square error in a change, were: density 1% low and 5% (45 cases); Young's modulus 18% low and 21% (29 cases); index 1% high and 3% (34 cases); dielectric constant κ 3% low and 37% (76 cases); Tauc gap 13% low and 23% (31 cases, and 1 with no value). Over amorphous materials of all sorts, they were 1% high and 2% for 50 bond lengths, and 1% high and 13% for 53 coordination numbers. No formation energy or thermal conductivity was compared.", "properties": {"density": {"bar": "met", "least_change_taken_as_resolved": "12%"}, "Young's modulus": {"bar": "missed, with an error in a change of 21% (23% among films), against a bar of 11% and 64% for predicting no change", "least_change_taken_as_resolved": "26%"}, "refractive index": {"bar": "missed, with an error in a change of 4.1% among films, against a bar of 3.5% and 19% for predicting no change", "least_change_taken_as_resolved": "7%"}, "dielectric constant κ": {"bar": "missed, with an error in a change of 37% (45% among films), against a bar of 15% and 90% for predicting no change", "least_change_taken_as_resolved": "57%"}, "Tauc gap": {"bar": "missed, with an error in a change of 23%, against a bar of 9% and 39% for predicting no change", "least_change_taken_as_resolved": "26%"}, "mean bond length": {"bar": "missed, with an error in a change of 2.7% among films, against a bar of 2% and 22% for predicting no change", "least_change_taken_as_resolved": "4%"}, "mean coordination number": {"bar": "missed, with an error in a change of 13% (15% among films), against a bar of 10% and 69% for predicting no change", "least_change_taken_as_resolved": "17%"}}}, "atoms_in_the_cell": {"Al": 26, "N": 14, "O": 42, "Y": 16}, "density_g_per_cm3": 4.035, "youngs_modulus_gpa": 142.219, "mean_coordination": 4.905, "mean_bond_length_angstrom": 2.059, "formation_energy_ev_per_atom": -2.921, "static_dielectric_constant": 13.454, "refractive_index": 1.943, "tauc_gap_ev": 4.137, "bulk_modulus_gpa": 111.205, "shear_modulus_gpa": 55.259, "electronic_dielectric_constant": 3.662, "hse06_gap_between_levels_at_gamma_ev": 3.85, "failures": [], "structure_from_the_learned_potential": {"cubic_cell_side_angstrom": 10.736, "positions_angstrom": {"Al": [[4.261, 6.663, 5.287], [6.987, 7.569, 4.426], [1.876, 5.349, 5.158], [4.153, 6.782, 10.219], [10.199, 9.512, 1.87], [2.182, 8.315, 0.826], [9.36, 9.545, 4.488], [7.34, 2.498, 9.012], [2.42, 8.057, 7.692], [7.25, 7.73, 9.594], [6.966, 2.238, 1.255], [5.35, 8.291, 1.547], [10.719, 6.304, 1.294], [9.124, 4.188, 0.399], [2.422, 10.58, 9.164], [8.625, 5.565, 8.822], [2.16, 2.01, 4.498], [7.192, 10.372, 2.666], [6.636, 5.256, 2.714], [10.261, 5.212, 3.6], [6.337, 4.623, 10.409], [6.982, 4.882, 5.831], [0.755, 10.474, 6.701], [4.348, 3.739, 4.564], [1.007, 3.228, 1.734], [8.156, 7.595, 1.905]], "N": [[2.429, 9.926, 7.447], [0.584, 8.048, 1.654], [7.594, 1.389, 10.459], [6.445, 7.164, 2.497], [5.081, 5.038, 5.83], [0.812, 4.972, 2.249], [5.74, 3.37, 9.128], [10.091, 5.658, 10.371], [7.351, 4.164, 1.246], [4.124, 1.851, 4.593], [0.859, 1.49, 5.822], [8.564, 9.19, 2.735], [0.325, 6.218, 4.892], [8.249, 8.408, 5.461]], "O": [[2.524, 3.847, 4.413], [1.892, 9.154, 10.066], [1.273, 1.937, 2.937], [6.988, 9.243, 8.779], [3.955, 0.413, 9.798], [10.195, 2.803, 0.899], [0.125, 9.137, 5.647], [5.427, 7.952, 10.524], [8.452, 3.861, 9.475], [5.083, 4.446, 3.094], [6.902, 5.985, 9.385], [4.746, 5.268, 0.171], [0.832, 7.343, 8.083], [10.208, 10.219, 8.084], [9.227, 6.229, 2.392], [7.391, 5.743, 4.357], [8.804, 7.361, 8.484], [2.598, 6.655, 0.326], [2.348, 4.922, 6.813], [3.035, 6.342, 4.027], [10.133, 10.329, 0.334], [3.591, 6.897, 8.572], [8.706, 0.45, 5.07], [7.67, 1.372, 2.686], [2.617, 3.308, 1.108], [5.442, 7.908, 5.18], [6.013, 0.178, 6.679], [5.858, 10.341, 3.852], [8.437, 1.67, 7.856], [8.332, 7.993, 0.223], [2.861, 3.885, 9.062], [1.441, 1.329, 9.247], [3.035, 7.715, 6.077], [8.393, 5.211, 6.998], [5.234, 1.802, 1.33], [2.91, 10.001, 4.192], [0.088, 3.759, 7.995], [0.027, 10.217, 3.382], [9.742, 3.635, 4.229], [3.624, 8.732, 1.782], [7.293, 3.202, 5.692], [6.038, 9.906, 1.418]], "Y": [[10.306, 8.542, 9.684], [9.91, 1.269, 9.767], [4.427, 4.869, 7.944], [9.893, 1.581, 3.503], [3.946, 2.532, 10.388], [8.019, 10.141, 7.095], [9.806, 7.169, 6.439], [6.431, 1.412, 5.002], [3.174, 5.178, 2.037], [1.821, 2.654, 7.518], [1.242, 5.376, 9.023], [1.552, 8.318, 4.068], [6.006, 10.585, 10.107], [9.411, 3.089, 6.425], [4.14, 0.298, 2.69], [4.274, 9.804, 5.855]]}}, "structure_relaxed_by_dft": {"cubic_cell_side_angstrom": 10.718, "positions_angstrom": {"Al": [[4.246, 6.65, 5.278], [6.975, 7.549, 4.418], [1.864, 5.334, 5.143], [4.146, 6.784, 10.192], [10.176, 9.496, 1.86], [2.165, 8.291, 0.821], [9.353, 9.532, 4.484], [7.327, 2.482, 8.998], [2.422, 8.051, 7.667], [7.249, 7.709, 9.57], [6.949, 2.234, 1.261], [5.325, 8.275, 1.553], [10.688, 6.284, 1.278], [9.106, 4.17, 0.404], [2.424, 10.565, 9.154], [8.629, 5.544, 8.814], [2.157, 1.984, 4.494], [7.167, 10.356, 2.674], [6.62, 5.243, 2.713], [10.231, 5.202, 3.584], [6.329, 4.607, 10.392], [6.98, 4.873, 5.828], [0.76, 10.464, 6.692], [4.332, 3.737, 4.558], [1.004, 3.22, 1.738], [8.136, 7.586, 1.901]], "N": [[2.435, 9.92, 7.432], [0.553, 8.025, 1.614], [7.585, 1.381, 10.45], [6.428, 7.15, 2.495], [5.076, 5.026, 5.818], [0.806, 4.966, 2.234], [5.724, 3.353, 9.115], [10.059, 5.643, 10.34], [7.34, 4.159, 1.25], [4.12, 1.851, 4.61], [0.861, 1.484, 5.82], [8.543, 9.181, 2.737], [0.31, 6.205, 4.879], [8.236, 8.397, 5.447]], "O": [[2.505, 3.828, 4.407], [1.889, 9.147, 10.054], [1.279, 1.919, 2.932], [6.969, 9.212, 8.746], [3.949, 0.381, 9.827], [10.172, 2.786, 0.913], [0.127, 9.126, 5.643], [5.422, 7.946, 10.511], [8.427, 3.847, 9.469], [5.068, 4.434, 3.085], [6.896, 5.97, 9.368], [4.745, 5.274, 0.165], [0.838, 7.343, 8.07], [10.203, 10.212, 8.075], [9.204, 6.222, 2.379], [7.378, 5.729, 4.351], [8.797, 7.347, 8.476], [2.579, 6.638, 0.297], [2.349, 4.916, 6.8], [3.028, 6.318, 4.015], [10.132, 10.335, 0.339], [3.6, 6.909, 8.541], [8.705, 0.458, 5.063], [7.643, 1.37, 2.69], [2.608, 3.3, 1.104], [5.434, 7.888, 5.176], [5.999, 0.186, 6.693], [5.84, 10.327, 3.869], [8.422, 1.663, 7.841], [8.313, 7.999, 0.226], [2.868, 3.888, 9.046], [1.47, 1.342, 9.234], [3.016, 7.718, 6.042], [8.383, 5.205, 6.993], [5.218, 1.821, 1.342], [2.893, 10.032, 4.184], [0.09, 3.738, 7.992], [0.042, 10.177, 3.373], [9.73, 3.614, 4.2], [3.595, 8.685, 1.804], [7.304, 3.199, 5.671], [5.995, 9.9, 1.438]], "Y": [[10.299, 8.535, 9.673], [9.915, 1.281, 9.74], [4.443, 4.87, 7.938], [9.869, 1.571, 3.465], [3.924, 2.51, 10.367], [8.012, 10.129, 7.084], [9.791, 7.161, 6.433], [6.408, 1.422, 5.01], [3.166, 5.17, 2.026], [1.844, 2.664, 7.489], [1.253, 5.37, 9.006], [1.563, 8.328, 4.065], [6.008, 10.546, 10.088], [9.41, 3.065, 6.403], [4.131, 0.32, 2.677], [4.283, 9.792, 5.832]]}}, "run_times": ["melt and quench on the learned potential PET-MAD-S 1.6 (with VASP's single points, to correct its pressure), 6 runs (98 atoms): 4,514 to 5,717 s each on 4 vCPUs (AMD EPYC).", "r²SCAN+rVV10 relaxation in VASP, 6 runs (98 atoms): 278 to 652 s each on 16 vCPUs (AMD EPYC).", "r²SCAN response to a field in VASP, 4 runs (98 atoms): 644 to 2,643 s each on 16 vCPUs (AMD EPYC, Intel Xeon).", "r²SCAN+rVV10 force constants in VASP, 4 runs (98 atoms): 417 to 666 s each on 16 vCPUs (AMD EPYC, Intel Xeon).", "r²SCAN+rVV10 elastic constants in VASP, 6 runs (98 atoms): 696 to 987 s each on 16 vCPUs (AMD EPYC).", "HSE06 levels in VASP, 4 runs (98 atoms): 194 to 229 s each on 16 vCPUs (AMD EPYC).", "r²SCAN optical spectrum in VASP, 4 runs (98 atoms): 600 to 851 s each on 16 vCPUs (AMD EPYC, Intel Xeon)."]}